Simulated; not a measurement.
{"subject": "Segregation of H as an interstitial to the coincidence interface of B20 CoSi(001) with two sheets of graphene", "series": ["Guests as interstitials at the coincidence interface of B20 CoSi(001) with two sheets of graphene, in which the guest changes", "H as an interstitial at the interfaces of CoSi (B20), in which the other material or the faces that meet changes"], "method": "Plane-wave PAW r²SCAN+rVV10, at a cutoff of 510 eV, with no spin–orbit coupling, zero-point energy or entropy. The periodic cell has 156 sites and one guest for every 0.77 nm² of the interface, 8.7 Å from its images. Its size is fixed, and its second interface, whose atoms are held, is 14.8 Å away across the CoSi. The learned potential PET-MAD proposed forms at the interface from 66 starts. r²SCAN+rVV10 relaxed 15 of those forms, mostly the likeliest to be lowest. The perfect crystal, in a cell of 128 sites, was searched likewise. Throughout, the perfect crystal included, the guest is an added atom. It may prefer another sort of site, which isn't compared here. A guest beside a vacancy wasn't tried, and a large one may lie lower there. Nor was it tried on the sites of the C or inside that, where it may lie lower. Relaxations ran to 0.015 eV/Å, looser than the program's default, on 5 k-points with a Gaussian smearing of 0.25 eV. Each energy is a single point on 34 k-points, at a smearing of 0.15 eV, with a search for lower electronic states, extrapolated to no smearing. In those the program solves a few k-points and interpolates to the rest, which isn't its default, and the search's trials take a coarser mesh. The other cells' meshes are about as dense. The other methods are such single points on r²SCAN+rVV10's lowest structures, scaled to their own volume of CoSi: rev-vdW-DF2 (480 eV, lengths × 1.0103) and RPBE+D4 (480 eV, lengths × 0.9977). Neighbours are an element's atoms up to 1.25 times as far as its nearest. A segregation energy is a form's energy less that of the guest's lowest form in the perfect crystal, so a negative one means that the interface binds it. Whether the guest would dissolve or precipitate isn't tested.", "known_errors": "In our tests on 6 cases at interfaces, twice the area moved the lowest segregation energy by 0.04 eV on average (8% of the mean size, and at most 0.11 eV), and the change in the work of separation by 0.07 eV on average (8% of the mean size, and at most 0.18 eV). Harder searches on other potentials found a form over 0.05 eV lower, in the bulk or at the interface, in none of 20 random cases, and on the faces in 4 of 20. None of those tests had a compound wire or SiO2. An added guest in a conducting compound has many forms. ", "lab_check": "Too few measurements could be compared to pass or fail our segregation energies at interfaces. Against the only one, a loosely measured enthalpy at Al's interface with Al₂O₃, r²SCAN bound the guest too weakly, by 57% of the measured size.", "clean_interface": {"method": "r²SCAN+rVV10", "surface_cells_of_wire_and_partner": [4, 15], "angle_between_their_shortest_lattice_vectors_deg": 15.0, "wire_strain_percent": 0, "partner_principal_strains_percent": [0.8, -3.0], "wire_thickness_A": 14.8, "partner_thickness_A": 6.5, "wire_atoms_in_a_full_layer": 16, "wire_atoms_added_at_the_interface": 0, "wires_outer_layers": [{"atoms": 16, "spacing_from_the_partners_first_layer_A": 3.54}], "pairs_across_the_interface": {"Co-C": {"shortest_A": 3.15}, "Si-C": {"shortest_A": 3.19}}, "work_of_separation_J_m2": 0.43, "work_of_parting_one_layer_within_the_wire_J_m2": 3.85, "doubts": ["Some of these results are doubtful; see the notes after them."], "found_by": "learned potentials' searches over translations and the number of the wire's formula units, with the lowest forms relaxed in r²SCAN+rVV10. The orientation and termination were chosen, and the interface was kept sharp.", "notes_on_the_results": {"doubts": ["It has an electronic state 0.74 eV a cell below the one in which it was relaxed."]}}, "doubts": ["Some of these results are doubtful; see the notes after them."], "in_the_perfect_crystal": [{"form": "interstitial", "r²SCAN+rVV10": {"nearest_site_of_the_clean_cell_A": 1.65, "guest_to_neighbours_A": {"Co": [1.65, 1.65, 1.65], "Si": [2.06, 2.06, 2.06, 2.31]}, "guest_Voronoi_volume_A3": 6.1, "largest_move_of_the_host_A": 0.09, "guest_Bader_charge_e": -0.28, "guest_Hirshfeld_moment_muB": 0.0}, "rev-vdW-DF2": {"guest_Hirshfeld_moment_muB": 0.0}, "RPBE+D4": {"guest_Hirshfeld_moment_muB": 0.0}}, {"form": "interstitial", "r²SCAN+rVV10": {"nearest_site_of_the_clean_cell_A": 1.39, "guest_to_neighbours_A": {"Co": [1.44], "Si": [1.75, 1.75, 1.76]}, "guest_Voronoi_volume_A3": 6.5, "largest_move_of_the_host_A": 0.14, "guest_Bader_charge_e": -0.66, "guest_Hirshfeld_moment_muB": 0.0, "above_the_lowest_eV": 1.15}}], "at_the_interface": [{"form": "interstitial, 0.5 Å from the plane", "such_places_per_nm2": 1.31, "r²SCAN+rVV10": {"nearest_site_of_the_clean_cell_A": 1.58, "guest_to_neighbours_A": {"Co": [1.59], "Si": [1.68]}, "guest_Voronoi_volume_A3": 11.9, "largest_move_of_the_host_A": 0.23, "guest_Bader_charge_e": -0.54, "guest_Hirshfeld_moment_muB": 0.01, "segregation_energy_eV": -1.08}, "rev-vdW-DF2": {"guest_Hirshfeld_moment_muB": 0.01}, "RPBE+D4": {"guest_Hirshfeld_moment_muB": 0.01}}, {"form": "interstitial, 0.5 Å from the plane", "such_places_per_nm2": 1.31, "r²SCAN+rVV10": {"nearest_site_of_the_clean_cell_A": 1.57, "guest_to_neighbours_A": {"Co": [1.58], "Si": [1.68]}, "guest_Voronoi_volume_A3": 12.2, "largest_move_of_the_host_A": 0.14, "guest_Bader_charge_e": -0.54, "guest_Hirshfeld_moment_muB": 0.01, "segregation_energy_eV": -1.06}}, {"form": "interstitial, 0.5 Å from the plane", "such_places_per_nm2": 1.31, "r²SCAN+rVV10": {"nearest_site_of_the_clean_cell_A": 1.58, "guest_to_neighbours_A": {"Co": [1.59], "Si": [1.68]}, "guest_Voronoi_volume_A3": 12.5, "largest_move_of_the_host_A": 0.18, "guest_Bader_charge_e": -0.54, "guest_Hirshfeld_moment_muB": 0.01, "segregation_energy_eV": -1.06}}, {"form": "interstitial, 0.5 Å from the plane", "such_places_per_nm2": 1.31, "r²SCAN+rVV10": {"nearest_site_of_the_clean_cell_A": 1.58, "guest_to_neighbours_A": {"Co": [1.59], "Si": [1.67]}, "guest_Voronoi_volume_A3": 12.5, "largest_move_of_the_host_A": 0.18, "guest_Bader_charge_e": -0.55, "guest_Hirshfeld_moment_muB": 0.01, "segregation_energy_eV": -1.06}}, {"form": "interstitial, 1.1 Å from the plane", "such_places_per_nm2": 1.31, "r²SCAN+rVV10": {"nearest_site_of_the_clean_cell_A": 1.68, "guest_to_neighbours_A": {"Co": [1.64, 1.66], "Si": [1.94]}, "guest_Voronoi_volume_A3": 11.5, "largest_move_of_the_host_A": 0.11, "guest_Bader_charge_e": -0.31, "guest_Hirshfeld_moment_muB": 0.01, "segregation_energy_eV": -0.92}}, {"form": "interstitial, 1.1 Å from the plane", "such_places_per_nm2": 1.31, "r²SCAN+rVV10": {"nearest_site_of_the_clean_cell_A": 1.68, "guest_to_neighbours_A": {"Co": [1.64, 1.67], "Si": [1.92]}, "guest_Voronoi_volume_A3": 11.6, "largest_move_of_the_host_A": 0.11, "guest_Bader_charge_e": -0.32, "guest_Hirshfeld_moment_muB": 0.01, "segregation_energy_eV": -0.91}}], "lowest_form": {"segregation_energy_eV": {"r²SCAN+rVV10": -1.08, "rev-vdW-DF2": -0.87, "RPBE+D4": -0.85}, "agreement": "The methods agree on the sign. In r²SCAN+rVV10, rev-vdW-DF2 and RPBE+D4 the interface binds the guest. They span 0.23 eV, or 21% of the largest."}, "cohesion": {"method": "The cell is parted between its two materials by 13 Å of vacuum, with a dipole correction, and relaxed. The change in the work of separation is the guest's energy on the faces less that in its lowest form at the interface (Rice and Wang's measure), so a positive one strengthens it and a negative one embrittles it. This is ideal brittle parting, with no plasticity, and it matters only as far as the guest gathers there. r²SCAN+rVV10 relaxed 4 of the potential's forms on the faces. The two materials stay joined at the cell's second interface.", "lab_check": "This sort missed its lab check, of the sign of a guest's effect on adhesion. With the guest in the lowest form that counted on either face, r²SCAN (in some cases r²SCAN+rVV10) had the right sign in 12 of 13 cases where it lowers a measured adhesion, and in 6 of 11 where it raises one (3 of 11 before we found values on oxides' faces unsound, and stopped counting them). With the guest kept on the wire's face those were 9 of 13 and 9 of 11. Most of the measurements are loose, and a bare face can be far more reactive than a real one.", "doubts": ["Some of these results are doubtful; see the notes after them."], "with_the_guest_on_the_face_of_the_wire": {"form": "added, 1.2 Å beyond the outermost plane of the face of CoSi", "r²SCAN+rVV10": {"guest_to_neighbours_A": {"Co": [1.66], "Si": [1.67]}, "largest_move_of_the_host_A": 0.09, "guest_Bader_charge_e": -0.56, "guest_Hirshfeld_moment_muB": 0.01, "change_in_work_function_eV": -0.06, "segregation_energy_eV": -1.29}, "rev-vdW-DF2": {"guest_Hirshfeld_moment_muB": 0.01}, "RPBE+D4": {"guest_Hirshfeld_moment_muB": 0.02}, "change_in_work_of_separation_eV_per_guest": {"r²SCAN+rVV10": -0.21, "rev-vdW-DF2": -0.16, "RPBE+D4": -0.26}, "at_this_coverage": {"r²SCAN+rVV10": {"J_m2": -0.04, "percent_of_the_clean_work": -10.2}}, "agreement": "The methods agree on the sign. In r²SCAN+rVV10, rev-vdW-DF2 and RPBE+D4 it lowers the work of separation of the interface. They span 0.10 eV, or 38% of the largest."}, "with_the_guest_on_the_face_of_the_other_material": {"form": "added, 1.7 Å beyond the outermost plane of the face of C", "r²SCAN+rVV10": {"guest_to_neighbours_A": {"C": [1.12]}, "largest_move_of_the_host_A": 0.56, "guest_Bader_charge_e": 0.03, "guest_Hirshfeld_moment_muB": 0.06, "change_in_work_function_eV": -0.2, "segregation_energy_eV": 0.62}, "rev-vdW-DF2": {"guest_Hirshfeld_moment_muB": 0.02}, "RPBE+D4": {"guest_Hirshfeld_moment_muB": 0.04}, "change_in_work_of_separation_eV_per_guest": {"r²SCAN+rVV10": 1.7, "rev-vdW-DF2": 1.56, "RPBE+D4": 1.59}, "at_this_coverage": {"r²SCAN+rVV10": {"J_m2": 0.36, "percent_of_the_clean_work": 82.8}}, "agreement": "The methods agree on the sign. In r²SCAN+rVV10, rev-vdW-DF2 and RPBE+D4 it raises the work of this parting, which isn't the easiest. They span 0.14 eV, or 8% of the largest."}, "notes_on_the_results": {"doubts": ["In r²SCAN+rVV10 and RPBE+D4, on the faces, the cell without the guest is magnetic, which may be an artefact."]}}, "structure": {"about": "The lowest form at the interface, relaxed in r²SCAN+rVV10, in Å, from the guest outwards. The interface is normal to z.", "cell": [[8.749, 0.0, 0.0], [0.0, 8.749, 0.0], [1.906, 1.47, 21.306]], "atoms": "H 0.00 0.00 0.00; Co 0.72 0.93 -1.07; Si -0.09 -1.28 -1.08; Si -1.47 1.00 -1.74; C 0.76 0.90 2.22; C 1.15 -0.45 2.22; C 0.17 -1.43 2.20; C -0.60 1.30 2.21; C -1.18 -1.04 2.18; C -1.58 0.32 2.18; Co 2.07 -1.24 -1.92; Co -0.16 -0.34 -3.19; Co -2.29 -1.25 -1.91; Si -0.09 3.10 -1.06; C 1.74 1.88 2.19; C 2.51 -0.85 2.18; Si 2.91 0.97 -1.70; C 0.57 -2.79 2.15; C -0.99 2.65 2.18; C -2.16 -2.01 2.15; Co 0.72 -3.45 -1.09; C -2.93 0.71 2.15; Si 0.71 1.81 -3.21; Co -3.64 0.90 -1.12; C 3.09 1.48 2.18; Si -1.47 -3.41 -1.67; C 3.48 0.13 2.17; C 1.34 3.23 2.18; Si 0.72 -2.57 -3.20; Co 2.06 3.12 -1.91; C -0.01 3.63 2.17; C 2.90 -2.20 2.15; C 1.92 -3.18 2.14; Co -2.31 3.13 -1.91; C -0.41 -3.76 2.15; C -1.76 -3.37 2.14; C -2.35 3.05 2.14; C -3.51 -1.62 2.15; C -3.33 2.07 2.14; C -3.91 -0.26 2.15; Si 2.08 -0.37 -4.02; Si -2.29 -0.37 -4.02; Co -1.42 1.87 -4.08; Si -4.45 -1.29 -1.10; Si 2.90 -3.40 -1.69; Co -1.41 -2.52 -4.06; Co -0.16 4.03 -3.19; Co -3.66 -3.47 -1.10; Si -3.66 1.80 -3.21; C 4.07 2.46 2.15; C 2.32 4.21 2.14; Co 2.96 1.86 -4.07; C 4.26 -2.60 2.13; C -0.26 0.01 5.42; Co 0.76 0.95 -5.35; Si -3.66 -2.57 -3.20; Si -0.11 -1.19 -5.40; Si -4.47 3.08 -1.10; C 1.10 -0.38 5.43; Co -4.53 -0.34 -3.20; C -2.74 4.40 2.12; Co 2.96 -2.51 -4.07; C -1.24 -0.96 5.41; C -0.65 1.37 5.43; C 3.67 3.82 2.13; C 2.08 0.60 5.42; C 1.49 -1.74 5.42; C 0.33 2.35 5.43; C -0.84 -2.32 5.41; C 1.68 1.95 5.42; Si 2.08 4.01 -4.01; C -2.59 -0.57 5.43; C -2.00 1.76 5.44; C 0.52 -2.71 5.40; C -4.10 -3.95 2.11; Si -2.29 4.01 -4.01; C -2.98 0.79 5.42; Si -0.11 3.18 -5.40; Co 0.76 -3.42 -5.35; C 3.43 0.20 5.42; Si -1.47 0.99 -6.21; C 2.85 -2.13 5.43; Co -3.61 0.95 -5.36; C -0.07 3.70 5.44; C -1.82 -3.30 5.43; Co 2.03 -1.24 -6.26; C -3.57 -1.55 5.45; C 2.66 2.93 5.42; C -2.40 3.12 5.46; C 3.83 -1.15 5.44; Co -2.34 -1.24 -6.26; Co -4.54 4.03 -3.19; Si 2.90 0.99 -6.21; C -3.17 -2.90 5.44; C -1.42 4.10 5.44; C 4.41 1.18 5.42; Si -4.48 -1.20 -5.40; C 0.91 4.68 5.41; Si -1.47 -3.38 -6.20; C 4.01 2.54 5.44; C 3.24 -3.48 5.43; C 2.27 4.29 5.42; Co 2.03 3.14 -6.26; Co -3.61 -3.42 -5.35; Co -2.34 3.14 -6.26; C -3.75 3.52 5.47; Co -0.15 -0.33 -7.53; Si 2.90 -3.38 -6.21; Si -4.48 3.18 -5.40; Si 0.72 1.81 -7.58; Si 0.72 -2.56 -7.58; C 4.60 -3.88 5.45; Si -3.66 1.81 -7.58; Si 2.08 -0.37 -8.39; Co 0.46 -0.99 8.63; Si -2.29 -0.37 -8.39; Si -0.36 1.20 8.63; Co -1.42 1.86 -8.44; Co -4.53 -0.33 -7.53; Si -3.66 -2.56 -7.58; Co -0.15 -4.70 -7.53; Co -1.42 -2.51 -8.43; Co 2.95 1.86 -8.44; Si -0.36 -3.17 8.63; Co 0.45 3.38 8.62; Co 2.95 -2.52 -8.44; Si -1.74 -1.07 9.21; Si 4.01 1.18 8.62; Si 2.64 -1.07 9.21; Co 1.80 1.16 9.43; Co 0.78 0.95 -9.72; Co -2.58 1.15 9.43; Si -0.10 -1.20 -9.77; Si 2.08 -4.75 -8.39; Si -2.29 -4.74 -8.39; Co 4.83 -1.02 8.62; Si -1.74 3.31 9.21; Co -4.53 -4.70 -7.53; Si 4.01 -3.19 8.62; Si 2.63 3.31 9.20; Co 1.80 -3.22 9.44; Si -0.10 3.17 -9.77; Co -2.58 -3.22 9.43; Co 0.78 -3.43 -9.72; Co -3.60 0.95 -9.72; Co 4.83 3.37 8.62; Si -1.46 1.01 -10.58; Si -4.48 -1.20 -9.77; Co 2.03 -1.23 -10.59; Co -2.34 -1.22 -10.59; Co -3.60 -3.43 -9.72; Si 2.91 1.01 -10.59; Si -1.46 -3.37 -10.58; Si -4.48 3.17 -9.77; Co 2.03 3.14 -10.59; Co -2.34 3.15 -10.59; Si 2.91 -3.37 -10.58"}, "notes_on_the_results": {"doubts": ["r²SCAN gives CoSi moments here that are probably that functional's error, and which have moved its values at such interfaces by up to about 30%. So the other methods are the better guide.", "In r²SCAN+rVV10, at the interface, the final single point has forces of up to 0.38 eV/Å, so the form may lie somewhat lower.", "In r²SCAN+rVV10, at the interface, the cell without the guest is magnetic, which may be an artefact."]}, "run_times": ["r²SCAN+rVV10 stresses of the perfect crystal, for its lattice, in the DFT code (8 atoms): 21 s on 16 vCPUs (AMD EPYC).", "relaxations with the learned potential PET-MAD, which propose the guest's sites, 4 runs (128 to 156 atoms): 133 to 639 s each on 16 vCPUs (AMD EPYC, Intel Xeon).", "r²SCAN+rVV10 relaxation, 21 runs (128 to 157 atoms): 109 to 1,353 s each on 8 vCPUs (AMD EPYC, Intel Xeon).", "r²SCAN+rVV10 single point, with a search for lower electronic states, in the DFT code, 3 runs (128 to 156 atoms): 34 to 123 s each on one H200.", "r²SCAN+rVV10 single point, with a search for lower electronic states, in the DFT code, 10 runs (129 to 157 atoms): 32 to 61 s each on one H100.", "rev-vdW-DF2 stresses of the perfect crystal, for its lattice, in the DFT code (8 atoms): 12 s on 16 vCPUs (AMD EPYC).", "rev-vdW-DF2 single point, with a search for lower electronic states, in the DFT code, 5 runs (128 to 157 atoms): 24 to 46 s each on one H100.", "RPBE+D4 stresses of the perfect crystal, for its lattice, in the DFT code (8 atoms): 8 s on 16 vCPUs (AMD EPYC).", "RPBE+D4 single point, with a search for lower electronic states, in the DFT code, 5 runs (128 to 157 atoms): 23 to 59 s each on one H100.", "rev-vdW-DF2 single point, with a search for lower electronic states, in the DFT code, 2 runs (156 to 157 atoms): 607 to 1,936 s each on 16 vCPUs (Intel Xeon).", "RPBE+D4 single point, with a search for lower electronic states, in the DFT code, 2 runs (156 to 157 atoms): 416 to 1,420 s each on 16 vCPUs (Intel Xeon).", "r²SCAN+rVV10 relaxation (156 atoms): 47 s on one H200.", "r²SCAN+rVV10 relaxation, 4 runs (157 atoms): 542 to 2,426 s each on 16 vCPUs (AMD EPYC, Intel Xeon).", "r²SCAN+rVV10 relaxation, 2 runs (156 atoms): 26 to 35 s each on one H100."]}